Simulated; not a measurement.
{"formula": "C5H4NO3PSn", "space_group": "P2_1/c", "property": "spin–orbit splittings at the band edges", "method": {"name": "r²SCAN with spin–orbit coupling", "program": "dft", "known_error": "In our tests on 11 semiconductors with no atom heavier than tellurium, r²SCAN's split-off energies were typically 5% under the measured ones (in Carrier and Wei, arXiv:cond-mat/0403409), while its gaps are usually too narrow, and its spin splittings have had only one test against measurement (Sakano et al., arXiv:1205.3005)."}, "notes": ["The bands, and so the gap, were made self-consistent with spin–orbit coupling, with no atom moved.", "The crystal has an inversion, which with time reversal keeps every level twofold, so no band's spins are split.", "Coordinates of k are in the reciprocal axes of the conventional cell.", "The remaining notes are on the crystal's structure and ground state.", "The gap in r²SCAN+rVV10 is typically 20 to 30% too narrow, by our tests."], "values": {"r²SCAN_gap_without_the_coupling_eV": 3.07, "r²SCAN_gap_with_the_coupling_eV": 3.07, "valence_top_at": "near k = (0.13, 0, 0.25)", "conduction_bottom_at": "near k = (0.04, 0, −0.5)", "valence_spin_splitting_meV": 0, "valence_spin_splitting_coefficient_α_eV_Å": 0, "conduction_spin_splitting_meV": 0, "conduction_spin_splitting_coefficient_α_eV_Å": 0}, "structure": {"cell": {"a": 4.932, "b": 10.772, "c": 13.93, "beta": 93.43}, "sites": [["N", "4e", 0.0938, 0.1105, 0.2534], ["H", "4e", 0.0234, 0.7155, 0.7936], ["H", "4e", 0.2453, 0.5593, 0.7961], ["H", "4e", 0.3797, 0.6149, 0.4405], ["H", "4e", 0.4194, 0.069, 0.8319], ["Sn", "4e", 0.2261, 0.6524, 0.1129], ["C", "4e", 0.1144, 0.208, 0.1954], ["C", "4e", 0.2608, 0.0144, 0.2437], ["C", "4e", 0.3014, 0.2154, 0.1248], ["C", "4e", 0.4491, 0.011, 0.1733], ["C", "4e", 0.4699, 0.113, 0.1133], ["P", "4e", 0.3257, 0.1462, 0.5525], ["O", "4e", 0.1621, 0.1695, 0.4573], ["O", "4e", 0.2096, 0.0432, 0.6133], ["O", "4e", 0.3741, 0.6309, 0.9649]], "relaxed_in": "r²SCAN+rVV10", "starting_structure": "a measured one from the Crystallography Open Database"}, "ground_state": {"method": "r²SCAN+rVV10", "program": "dft", "energy_above_hull_meV_per_atom": 174, "magnetic_order": "none"}, "notes_on_the_results": {"notes": ["Without the coupling, neither edge is a threefold level that lies clear of the other bands, so no split-off energy is given."]}, "run_times": {"this_property": ["r²SCAN single point, 2 runs (60 atoms): 14 s (16 k-points) and 19 s (48 k-points) on 16 vCPUs (AMD EPYC).", "r²SCAN single point with band energies, 3 runs (60 atoms, 16 k-points): from 17 s (bands at 20 k-points) to 39 s (bands at 55 k-points) on 16 vCPUs (AMD EPYC), summing to 76 s.", "r²SCAN+SOC single point with band energies (60 atoms, 16 k-points, with a search for the band edges over many further k-points): 51 s on 16 vCPUs (AMD EPYC).", "Together these used 43 vCPU-minutes."]}}